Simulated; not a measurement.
{"material": "amorphous La₀.₆Al₀.₄O₁.₅ on monolayer MoS₂", "family": "amorphous insulators on monolayer channels", "design": {"channel": "MoS2", "host": "La", "guest": "Al", "share": 0.4, "nitrogen": 0}, "what": "one periodic stack of amorphous La₀.₆Al₀.₄O₁.₅ and monolayer MoS₂, with two interfaces", "formula": "Al18La26Mo12H8O70S24", "method": "A stack is periodic, with one perfect trigonal prismatic sheet of 12 formula units between the two faces of a film of the insulator. The film was melted and quenched alone by the learned potential PET-MAD, with every mass set to 25 u, and four hydrogens on each face, which extra anions balance (two H₂O in an oxide). Restraints kept it within 21 Å, the anions apart, and each hydrogen on an anion near its face. That potential, with D3's dispersion, laid the sheet on the film and set the stack's height. Then r²SCAN+rVV10 relaxed its atoms for up to about eight steps at Γ, and r²SCAN at one other k-point lined up the sheet and the film's middle by the potentials at their atoms. The insulator's edges are medians over 6 cells of the glass alone, which PET-MAD quenched and r²SCAN relaxed. They are from PBE0 with 1/ε∞ of exact exchange, in one snapshot of PET-MAD's zero-point and 300 K vibrations. The sheet is cut from the 2H crystal, as r²SCAN+rVV10 relaxes that. Its edges are the free sheet's in HSE06, each moved as spin–orbit coupling moves r²SCAN's. The code is our DFT code, but for the crystal, the spin–orbit shifts and the glass's ε∞, which are VASP's.", "check_against_measurements": {"summary": "This method failed its check, against 20 barriers for holes by photoemission on MoS₂ and WS₂ of one or more layers. A change of insulator was 1.31 eV off (root mean square), where 0.5 was allowed and predicting no change gives 1.28. The values were 1.0 eV off, and the worst, one each of TiO₂ and ZnO, 2.5 eV. Three changes of channel on silica were 0.95 eV off, against 0.57. Six conduction edges by internal photoemission were from 0.4 eV too low to 1.4 eV too high. These figures are from before hydrogen was tethered to the anions in the melt. The channel's gap, which the barrier for electrons subtracts, is unchecked, as are the density, the permittivity and the bonds.", "properties": {}}, "caveats": ["The barriers rest on the dipoles of the film's faces, which the potential and the assumed amount of hydrogen set, and the standard errors leave that out. The potential feels no long-range field, and nothing keeps a film unpolarised. So a stack's barriers are for the film's middle, between faces whose own can differ by 2 eV. An insulator that is grown on a sheet may meet it quite differently, and its screening of the sheet's gap isn't included.", "A stack has a gap if r²SCAN gives it over 0.3 eV at its one k-point. The others are averaged in, and the mean is unsound if they are the majority.", "By our own rule, a cell is partly crystallised if its cations' strongest Bragg peak is over half a perfect crystal's. Glassy ones have 0.15 to 0.4 of it, and some lie between.", "The hybrid's gaps of these glasses can miss those of real films by about 2 eV either way. Silica's is 9.9 eV against a measured 8.9 (Afanas'ev and Stesmans, 2000).", "The quick quench leaves defects in some films, such as molecules of water, or silicon with under four anions."], "this_stack": {"electron_barrier_ev": 2.828, "hole_barrier_ev": 1.052, "r2scan_gap_at_one_k_point_ev": 1.841}, "mean_of_all_stacks": {"electron_barrier_ev": 3.421, "hole_barrier_ev": 0.458, "percent_with_a_gap": 100.0}, "partly_crystallised": false, "strongest_bragg_peak_of_the_cations": 0.189, "closest_pair_across_without_hydrogen": {"atoms": "S–O", "angstrom": 2.72}, "hydrogens_on_no_anion": 0, "oxygens_with_two_or_more_hydrogens": 0, "quench_ps": 15.6, "structure_from_learned_potential": {"lattice_angstrom": [[11.0, 0.0, 0.0], [-5.5, 9.526, 0.0], [0.0, 0.0, 24.72]], "sites_fractional": [["Mo", 0.172, 0.6664, 0.0532], ["S", 0.8365, 0.3316, 0.9903], ["S", 0.8383, 0.3338, 0.1167], ["Mo", 0.337, 0.998, 0.0545], ["S", 0.0057, 0.6656, 0.9901], ["S", 0.005, 0.666, 0.1166], ["Mo", 0.1707, 0.1656, 0.0534], ["S", 0.8381, 0.8339, 0.9901], ["S", 0.8396, 0.8346, 0.1129], ["Mo", 0.3383, 0.5002, 0.0531], ["S", 0.0055, 0.167, 0.99], ["S", 0.0043, 0.1654, 0.1157], ["Mo", 0.5053, 0.8338, 0.0533], ["S", 0.1719, 0.5001, 0.9902], ["S", 0.1734, 0.5018, 0.1157], ["Mo", 0.5024, 0.3312, 0.0556], ["S", 0.1733, 0.0006, 0.99], ["S", 0.1699, 0.999, 0.1163], ["Mo", 0.6699, 0.6658, 0.0527], ["S", 0.3381, 0.3317, 0.9912], ["S", 0.3353, 0.333, 0.117], ["Mo", 0.8377, 0.0017, 0.0524], ["S", 0.5043, 0.6674, 0.9901], ["S", 0.5054, 0.6671, 0.1162], ["Mo", 0.6721, 0.1652, 0.0543], ["S", 0.3386, 0.8338, 0.9908], ["S", 0.338, 0.8315, 0.1166], ["Mo", 0.8386, 0.499, 0.0533], ["S", 0.5039, 0.1659, 0.9933], ["S", 0.5048, 0.165, 0.1181], ["Mo", 0.0066, 0.833, 0.0524], ["S", 0.6659, 0.4938, 0.9926], ["S", 0.674, 0.5019, 0.1161], ["Mo", 0.0051, 0.333, 0.0531], ["S", 0.6704, 0.0005, 0.99], ["S", 0.6722, 0.9989, 0.1164], ["O", 0.8363, 0.6398, 0.6338], ["O", 0.7886, 0.6386, 0.8965], ["Al", 0.1449, 0.3181, 0.2609], ["O", 0.97, 0.6869, 0.391], ["La", 0.3739, 0.6054, 0.3318], ["Al", 0.1067, 0.5577, 0.8213], ["O", 0.8172, 0.368, 0.6259], ["Al", 0.8745, 0.5198, 0.6668], ["O", 0.5262, 0.3399, 0.3548], ["O", 0.9997, 0.1016, 0.4719], ["La", 0.5569, 0.4959, 0.7342], ["O", 0.7617, 0.4584, 0.4661], ["La", 0.5653, 0.291, 0.2683], ["La", 0.3749, 0.4757, 0.4933], ["O", 0.2439, 0.0025, 0.8116], ["La", 0.7564, 0.6119, 0.5401], ["O", 0.2368, 0.3001, 0.5704], ["O", 0.2162, 0.1572, 0.3685], ["Al", 0.1753, 0.0749, 0.3051], ["O", 0.3319, 0.27, 0.7573], ["La", 0.0448, 0.9295, 0.4322], ["O", 0.646, 0.1796, 0.4081], ["O", 0.8771, 0.2793, 0.4791], ["O", 0.0136, 0.1199, 0.7667], ["O", 0.1324, 0.2344, 0.8633], ["Al", 0.7761, 0.2235, 0.3585], ["O", 0.9468, 0.9419, 0.6635], ["O", 0.2227, 0.7023, 0.7786], ["La", 0.6062, 0.2069, 0.6701], ["La", 0.0143, 0.0151, 0.5711], ["La", 0.7198, 0.5678, 0.3841], ["O", 0.2198, 0.5293, 0.8612], ["Al", 0.383, 0.3863, 0.6161], ["O", 0.8533, 0.9397, 0.8473], ["O", 0.0166, 0.2579, 0.668], ["La", 0.8303, 0.0489, 0.7036], ["O", 0.695, 0.6856, 0.8064], ["O", 0.5159, 0.7844, 0.854], ["La", 0.5963, 0.9107, 0.5693], ["Al", 0.6336, 0.5565, 0.8579], ["La", 0.0207, 0.5561, 0.4582], ["O", 0.6198, 0.6507, 0.4664], ["O", 0.3558, 0.4413, 0.3943], ["Al", 0.8512, 0.1106, 0.4927], ["La", 0.0034, 0.3567, 0.5892], ["La", 0.7749, 0.3437, 0.8081], ["O", 0.3912, 0.7354, 0.6068], ["O", 0.5565, 0.4655, 0.2249], ["O", 0.2402, 0.8948, 0.4008], ["O", 0.6013, 0.4064, 0.8218], ["O", 0.1755, 0.6879, 0.3144], ["Al", 0.3959, 0.6009, 0.8445], ["O", 0.7599, 0.8123, 0.5821], ["La", 0.2036, 0.7814, 0.5927], ["La", 0.4567, 0.9602, 0.4387], ["O", 0.5174, 0.4714, 0.5655], ["Al", 0.6566, 0.809, 0.4333], ["O", 0.3173, 0.0873, 0.2668], ["O", 0.0283, 0.3494, 0.2221], ["O", 0.0085, 0.4048, 0.7811], ["O", 0.5038, 0.7861, 0.3996], ["O", 0.6922, 0.9564, 0.4747], ["La", 0.0757, 0.291, 0.4001], ["La", 0.9681, 0.4834, 0.2873], ["O", 0.5904, 0.1517, 0.7571], ["O", 0.0428, 0.5741, 0.5491], ["La", 0.3955, 0.1636, 0.5473], ["O", 0.057, 0.8986, 0.3207], ["La", 0.4515, 0.7377, 0.6959], ["O", 0.9721, 0.5888, 0.8425], ["O", 0.3249, 0.4351, 0.2534], ["O", 0.6573, 0.7286, 0.6895], ["Al", 0.3778, 0.2915, 0.3942], ["O", 0.3692, 0.9164, 0.5247], ["O", 0.6237, 0.0026, 0.6525], ["La", 0.3609, 0.2322, 0.8461], ["Al", 0.1226, 0.7896, 0.3495], ["O", 0.6404, 0.9158, 0.7653], ["O", 0.5368, 0.1371, 0.867], ["Al", 0.8, 0.7741, 0.6481], ["Al", 0.6784, 0.8359, 0.8198], ["O", 0.0604, 0.6054, 0.6748], ["O", 0.0771, 0.1376, 0.2722], ["O", 0.3745, 0.2583, 0.4642], ["O", 0.9856, 0.8219, 0.5126], ["O", 0.1764, 0.4774, 0.4607], ["O", 0.9189, 0.3934, 0.3764], ["O", 0.777, 0.5402, 0.2911], ["La", 0.98, 0.8006, 0.8318], ["Al", 0.142, 0.7374, 0.7246], ["La", 0.8367, 0.9311, 0.3098], ["La", 0.1747, 0.3666, 0.7394], ["O", 0.4621, 0.5022, 0.8771], ["Al", 0.963, 0.1202, 0.8344], ["Al", 0.7152, 0.2791, 0.4691], ["O", 0.5971, 0.1718, 0.5182], ["O", 0.7903, 0.7807, 0.2308], ["O", 0.8564, 0.1097, 0.5639], ["La", 0.4436, 0.947, 0.8044], ["O", 0.8479, 0.1118, 0.359], ["O", 0.6206, 0.6738, 0.3132], ["O", 0.1357, 0.408, 0.3183], ["O", 0.2054, 0.9998, 0.6014], ["O", 0.4028, 0.5729, 0.7726], ["O", 0.031, 0.8028, 0.743], ["O", 0.3703, 0.4821, 0.6696], ["O", 0.7424, 0.2538, 0.2922], ["O", 0.2925, 0.8842, 0.6954], ["O", 0.8081, 0.8376, 0.3959], ["La", 0.1906, 0.0377, 0.7133], ["O", 0.4354, 0.2654, 0.6419], ["O", 0.7503, 0.4396, 0.7198], ["Al", 0.6809, 0.6119, 0.2586], ["O", 0.8471, 0.1841, 0.8532], ["H", 0.8247, 0.7978, 0.1939], ["H", 0.4094, 0.4418, 0.2343], ["H", 0.2863, 0.026, 0.2358], ["H", 0.9968, 0.3131, 0.1864], ["H", 0.8266, 0.5848, 0.9121], ["H", 0.7817, 0.1236, 0.8802], ["H", 0.1498, 0.328, 0.8739], ["H", 0.5392, 0.1222, 0.9054]]}, "structure_after_r2scan": {"lattice_angstrom": [[11.0, 0.0, 0.0], [-5.5, 9.526, 0.0], [0.0, 0.0, 24.72]], "sites_fractional": [["Mo", 0.131, 0.6805, 0.0512], ["S", 0.7964, 0.3479, 0.9868], ["S", 0.7961, 0.3463, 0.1137], ["Mo", 0.2955, 0.0124, 0.0509], ["S", 0.9659, 0.6803, 0.9886], ["S", 0.9629, 0.6808, 0.1142], ["Mo", 0.1298, 0.1799, 0.0501], ["S", 0.7958, 0.8453, 0.9856], ["S", 0.7944, 0.8476, 0.1116], ["Mo", 0.2954, 0.5132, 0.0502], ["S", 0.9644, 0.1814, 0.9864], ["S", 0.9606, 0.1773, 0.1119], ["Mo", 0.4627, 0.8465, 0.0497], ["S", 0.1292, 0.5142, 0.987], ["S", 0.1298, 0.5134, 0.1136], ["Mo", 0.4623, 0.3476, 0.0519], ["S", 0.13, 0.0131, 0.9867], ["S", 0.1285, 0.0129, 0.1135], ["Mo", 0.6286, 0.6796, 0.049], ["S", 0.2971, 0.3469, 0.9875], ["S", 0.2945, 0.3467, 0.1142], ["Mo", 0.7953, 0.0129, 0.0485], ["S", 0.4607, 0.6788, 0.9864], ["S", 0.4631, 0.6802, 0.113], ["Mo", 0.6296, 0.1803, 0.0502], ["S", 0.2954, 0.8465, 0.9868], ["S", 0.2981, 0.8471, 0.114], ["Mo", 0.7963, 0.5137, 0.0506], ["S", 0.4603, 0.1809, 0.9885], ["S", 0.4635, 0.1798, 0.1144], ["Mo", 0.9624, 0.8467, 0.0499], ["S", 0.6277, 0.5098, 0.9881], ["S", 0.6311, 0.5169, 0.1129], ["Mo", 0.9631, 0.3473, 0.0501], ["S", 0.6283, 0.0134, 0.986], ["S", 0.6302, 0.0131, 0.1125], ["O", 0.835, 0.628, 0.6355], ["O", 0.8054, 0.6272, 0.8986], ["Al", 0.153, 0.308, 0.2607], ["O", 0.9803, 0.672, 0.3878], ["La", 0.3846, 0.5967, 0.3308], ["Al", 0.1311, 0.5731, 0.8234], ["O", 0.8315, 0.3613, 0.6303], ["Al", 0.8856, 0.5168, 0.6685], ["O", 0.5326, 0.3293, 0.3568], ["O", 0.004, 0.0882, 0.471], ["La", 0.5735, 0.502, 0.7359], ["O", 0.7701, 0.448, 0.4649], ["La", 0.5729, 0.2782, 0.2711], ["La", 0.3814, 0.4685, 0.494], ["O", 0.2667, 0.9943, 0.8387], ["La", 0.7624, 0.5991, 0.5403], ["O", 0.2425, 0.309, 0.5729], ["O", 0.2217, 0.1491, 0.3676], ["Al", 0.1824, 0.0658, 0.3044], ["O", 0.3391, 0.2572, 0.7581], ["La", 0.0517, 0.9189, 0.4298], ["O", 0.6548, 0.1672, 0.4062], ["O", 0.8858, 0.2683, 0.4778], ["O", 0.0163, 0.1235, 0.7699], ["O", 0.1466, 0.239, 0.8647], ["Al", 0.7851, 0.2079, 0.3571], ["O", 0.959, 0.9347, 0.6609], ["O", 0.2474, 0.7151, 0.7784], ["La", 0.6164, 0.204, 0.6739], ["La", 0.0127, 0.9959, 0.5668], ["La", 0.7286, 0.5567, 0.3845], ["O", 0.2418, 0.5495, 0.867], ["Al", 0.3903, 0.3802, 0.618], ["O", 0.8694, 0.9464, 0.8535], ["O", 0.0345, 0.2523, 0.6697], ["La", 0.8412, 0.0418, 0.7042], ["O", 0.7074, 0.6907, 0.808], ["O", 0.5364, 0.7913, 0.859], ["La", 0.602, 0.9051, 0.5709], ["Al", 0.6525, 0.5629, 0.8594], ["La", 0.0305, 0.5512, 0.4601], ["O", 0.6266, 0.6407, 0.4684], ["O", 0.3645, 0.433, 0.3951], ["Al", 0.8568, 0.0996, 0.4925], ["La", 0.017, 0.3461, 0.5896], ["La", 0.7922, 0.3508, 0.8089], ["O", 0.3999, 0.7292, 0.6108], ["O", 0.5713, 0.4509, 0.2223], ["O", 0.2483, 0.8839, 0.4017], ["O", 0.6148, 0.413, 0.8218], ["O", 0.1914, 0.6826, 0.3131], ["Al", 0.4148, 0.6075, 0.8488], ["O", 0.7651, 0.8007, 0.5815], ["La", 0.2138, 0.774, 0.5934], ["La", 0.4666, 0.949, 0.4389], ["O", 0.5236, 0.4462, 0.5658], ["Al", 0.6646, 0.7975, 0.4339], ["O", 0.3259, 0.0757, 0.2678], ["O", 0.0394, 0.3437, 0.2215], ["O", 0.0312, 0.4193, 0.7845], ["O", 0.5125, 0.774, 0.3993], ["O", 0.6985, 0.9446, 0.4751], ["La", 0.0836, 0.282, 0.4011], ["La", 0.9797, 0.4758, 0.291], ["O", 0.6045, 0.1525, 0.7614], ["O", 0.0499, 0.5654, 0.5515], ["La", 0.4116, 0.1634, 0.5466], ["O", 0.0672, 0.8895, 0.3208], ["La", 0.462, 0.7418, 0.7001], ["O", 0.9985, 0.6067, 0.8461], ["O", 0.3332, 0.4205, 0.2521], ["O", 0.673, 0.7384, 0.6917], ["Al", 0.3824, 0.2815, 0.3948], ["O", 0.3831, 0.9038, 0.526], ["O", 0.6318, 0.0002, 0.6544], ["La", 0.3784, 0.2349, 0.8468], ["Al", 0.1355, 0.7811, 0.3489], ["O", 0.6585, 0.9228, 0.7698], ["O", 0.5783, 0.1611, 0.8714], ["Al", 0.807, 0.7684, 0.6478], ["Al", 0.6974, 0.8423, 0.8236], ["O", 0.0701, 0.6177, 0.6785], ["O", 0.0848, 0.1266, 0.2698], ["O", 0.3736, 0.2458, 0.4649], ["O", 0.9879, 0.804, 0.5092], ["O", 0.1842, 0.4703, 0.4616], ["O", 0.9263, 0.3776, 0.3766], ["O", 0.7829, 0.5242, 0.2927], ["La", 0.0189, 0.8283, 0.8364], ["Al", 0.1618, 0.7528, 0.7264], ["La", 0.843, 0.9156, 0.308], ["La", 0.1867, 0.3631, 0.7424], ["O", 0.4837, 0.5123, 0.8825], ["Al", 0.9733, 0.126, 0.8379], ["Al", 0.7253, 0.269, 0.4666], ["O", 0.6063, 0.1624, 0.5156], ["O", 0.8165, 0.7622, 0.2277], ["O", 0.8646, 0.1007, 0.5637], ["La", 0.4663, 0.9557, 0.8153], ["O", 0.8576, 0.0972, 0.3574], ["O", 0.6311, 0.6683, 0.3068], ["O", 0.1476, 0.3996, 0.3182], ["O", 0.2123, 0.9965, 0.5978], ["O", 0.4147, 0.5715, 0.7773], ["O", 0.0651, 0.8312, 0.7477], ["O", 0.3882, 0.4801, 0.6727], ["O", 0.752, 0.2398, 0.291], ["O", 0.3052, 0.8937, 0.6914], ["O", 0.8119, 0.8207, 0.3947], ["La", 0.2093, 0.049, 0.6965], ["O", 0.4298, 0.2486, 0.6443], ["O", 0.7622, 0.4388, 0.722], ["Al", 0.6939, 0.5978, 0.2565], ["O", 0.8628, 0.1945, 0.8572], ["H", 0.88, 0.7746, 0.1987], ["H", 0.4151, 0.4254, 0.2328], ["H", 0.2965, 0.0092, 0.2385], ["H", 0.9796, 0.2802, 0.1941], ["H", 0.8695, 0.5923, 0.8887], ["H", 0.7875, 0.131, 0.8804], ["H", 0.1643, 0.3304, 0.8777], ["H", 0.5823, 0.16, 0.9103]]}, "definitions": "The barrier for holes is the channel's valence edge less the insulator's, and that for electrons is the insulator's conduction edge less the channel's. By our own rule, the glass's valence edge passes over one filled level for every 20 anions, which in oxides usually puts it 0.2 to 0.7 eV under the highest, and with nitrogen can put it further. Its conduction edge passes over up to as many empty levels that are spread over fewer than ten atoms.", "run_times": ["r²SCAN and HSE06 on the channel in our DFT code, 2 runs (3 to 12 atoms): 8 to 30 s each on 16 vCPUs (AMD EPYC, Intel Xeon).", "melt, quench and vibrations of the glass with PET-MAD, 6 runs (100 atoms): 806 to 864 s each on 4 vCPUs (Intel Xeon).", "r²SCAN relaxation of the glass in our DFT code, 6 runs (100 atoms): 93 to 363 s each on 16 vCPUs (AMD EPYC, Intel Xeon).", "levels of the glass in our DFT code, once with HSE06 and twice with dielectric-dependent PBE0, 6 runs (100 atoms): 216 to 385 s each on 16 vCPUs (AMD EPYC).", "melt and quench of the film with PET-MAD, 16 runs (122 atoms): 1,519 to 2,433 s each on 4 vCPUs (AMD EPYC).", "relaxation of the sheet on the film with PET-MAD and D3, 16 runs (158 atoms): 473 to 673 s each on 4 vCPUs (AMD EPYC).", "r²SCAN+rVV10 relaxation of the stack in our DFT code, 16 runs (158 atoms): 81 to 330 s each on 16 vCPUs (AMD EPYC, Intel Xeon)."]}